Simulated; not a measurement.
{"formula": "Sr6IrPt", "space_group": "Amm2", "property": "plasma frequency and Fermi velocity", "method": {"name": "r²SCAN+rVV10", "program": "The DFT code and BoltzTraP2 26.3.1", "known_error": "In our tests on 28 metals, its plasma frequencies missed the measured ones by 13% in the median and were mostly too high, most of all in the magnets Fe and FeSn, at 1.7 and 2.6 times the measured."}, "notes": ["BoltzTraP2 interpolated the bands from 339 irreducible k-points. The sums over the Fermi surface are at 300 K, without spin–orbit coupling. The plasma frequency is Drude's, unscreened. All electrons are taken to have one mean free path λ, which isn't calculated. Correlations that make electrons heavier are left out."], "values": {"plasma_frequency_eV": 2.46, "rms_fermi_velocity_1e5_m_per_s": 3.77, "resistivity_times_mean_free_path_1e-16_ohm_m2": 32.6, "lowest_plasma_frequency_eV": 1.92, "highest_plasma_frequency_eV": 2.8, "resistivity_times_mean_free_path_along_best_axis_1e-16_ohm_m2": 27.8, "resistivity_times_mean_free_path_along_worst_axis_1e-16_ohm_m2": 49.1}, "structure": {"cell": {"a": 9.85, "b": 4.283, "c": 13.872}, "sites": [["Sr", "2a", 0, 0, 0], ["Sr", "2b", 0.5, 0, 0.1717], ["Sr", "4c", 0.1753, 0, 0.7416], ["Sr", "4c", 0.3154, 0, 0.4346], ["Ir", "2a", 0, 0, 0.3484], ["Pt", "2b", 0.5, 0, 0.828]], "relaxed_in": "r²SCAN+rVV10", "starting_structure": "a calculated one from the Open Quantum Materials Database"}, "ground_state": {"method": "r²SCAN+rVV10", "program": "dft", "energy_above_hull_meV_per_atom": 29, "magnetic_order": "none"}, "notes_on_the_results": {"notes": ["The plasma frequency is 2.80 eV along c, 2.57 along b and 1.92 along a, with a root mean square of 2.46. On their own k-mesh, these sums have 0.60 states per eV and atom at the Fermi level.", "The resistivity times λ is 27.8 × 10⁻¹⁶ Ω m² along b, 28.0 along c and 49.1 along a, with a harmonic mean of 32.6."]}, "run_times": {"this_property": ["r²SCAN+rVV10 single point with band energies, 5 runs (8 atoms, 162 k-points): from 12 s (bands at 144 k-points) to 24 s (bands at 320 k-points) on 16 vCPUs (AMD EPYC), summing to 95 s.", "BoltzTraP2, band interpolation and Boltzmann transport, 3 runs (8 atoms, 5 bands): from 2 s (66 irreducible k-points) to 3 s (339 irreducible k-points) on 4 vCPUs (Intel Xeon), summing to 8 s.", "Together these used 26 vCPU-minutes."]}}